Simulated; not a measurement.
{"formula": "Tl2TeI6", "space_group": "P2_1/c", "property": "relaxed structure and ground state", "method": {"name": "PBE+D3", "program": "dft", "in_general": "The crystal is relaxed with density functional theory in a plane-wave PAW code, using PBE+D3, with spin. That is PBE, a GGA functional, with the D3(BJ) correction for dispersion forces. DFT starts from a learned potential's guess (PET-MAD or PET-OMat) where that lies near the starting structure, and from the starting structure too where the guess goes far. A few collinear magnetic orders are tried wherever a moment survives, and the relaxation keeps the starting symmetry unless such an order lowers it. All this is at 0 K, for perfectly ordered crystals, without zero-point energy, spin–orbit coupling or a Hubbard U.", "caveats": ["Spin–orbit coupling, which is left out, may narrow this gap. In our tests on 202 insulators with thallium, pooled over methods from PBE and r²SCAN to hybrids and G₀W₀, it took 0.15 eV off the gap in the median, and up to 1.0."]}, "structure": {"cell": {"a": 7.736, "b": 8.213, "c": 13.593, "beta": 123.98}, "sites": [["Tl", "4e", 0.2856, 0.0893, 0.7546], ["Te", "2a", 0, 0, 0], ["I", "4e", 0.1667, 0.002, 0.256], ["I", "4e", 0.231, 0.693, 0.0373], ["I", "4e", 0.3573, 0.1984, 0.0437]], "relaxed_in": "PBE+D3", "starting_structure": "a measured one from the Crystallography Open Database", "before_relaxation": {"space_group": "P2_1/c", "cell": {"a": 7.765, "b": 8.174, "c": 13.756, "beta": 124.2}, "sites": [["Tl", "4e", 0.2902, 0.0815, 0.7551], ["Te", "2a", 0, 0, 0], ["I", "4e", 0.1817, 0.0024, 0.2526], ["I", "4e", 0.2366, 0.7084, 0.025], ["I", "4e", 0.3555, 0.1926, 0.0439]]}}, "values": {"volume_Å3_per_atom": 39.78, "density_g_per_cm3": 6.02, "formation_energy_eV_per_atom": -0.375, "band_gap_eV": 1.43, "least_direct_gap_eV": 1.58, "magnetic_order": "none"}, "measured": ["Measured at an unlisted temperature: a = 7.765 Å, b = 8.174 Å, c = 13.756 Å and β = 124.20° (Journal of Alloys and Compounds 367, 115, 2004; COD 1533514). The relaxed volume is 0.8% smaller. In the measured cell, the relaxed fractional coordinates put every atom within 0.24 Å of its measured place."], "notes_on_the_results": {"notes": ["Relaxed Tl₂TeI₆: space group P2_1/c, 18 atoms in the primitive cell, 39.78 Å³ per atom, 6.02 g/cm³", "Neighbours: Tl has 8 I at 3.48 to 3.84 Å [1 more I at 4.38 Å]. Te has 6 I (2 at 2.96 and 4 at 2.97 Å) [TeI₆ octahedron]. I1 has 1 Te at 2.96 Å and 2 Tl at 3.48 and 3.50 Å. I2 has 1 Te at 2.97 Å and 3 Tl (1 at 3.59, 1 at 3.65 and 1 at 3.84 Å). I3 has 1 Te at 2.97 Å and 3 Tl (1 at 3.50, 1 at 3.65 and 1 at 3.76 Å).", "DFT ends in this structure both from the starting structure and from a learned potential's guess.", "Formation energy: −0.375 eV per atom, from hcp Tl (space group P6_3/mmc), trigonal Te (space group P3_121) and solid I₂ (space group Cmce).", "Magnetism: no moments survive from a start with parallel spins.", "Band gap (PBE+D3): 1.43 eV, indirect, from a point near k = (0.06, 0.21, −0.25) to the zone-boundary point k = (0.5, 0, 0). The least direct gap is 1.58 eV, at a point near k = (0.43, 0, −0.84). Spin–orbit coupling, which is left out, may narrow this gap. In our tests on 202 insulators with thallium, pooled over methods from PBE and r²SCAN to hybrids and G₀W₀, it took 0.15 eV off the gap in the median, and up to 1.0. Here k is in the reciprocal axes of the conventional cell."]}, "run_times": {"this_calculation": ["PBE+D3 single point, 2 runs (18 atoms, spin-polarised): 33 s (12 k-points) and 40 s (18 k-points) on 4 vCPUs (AMD EPYC).", "PBE+D3 relaxation, 3 runs (18 atoms): from 33 s (12 k-points, 5 steps) to 57 s (12 k-points, 8 steps) on 4 vCPUs (AMD EPYC), summing to 2.1 min.", "PBE+D3 relaxation (18 atoms, 60 k-points, 4 steps): 20 s on 16 vCPUs (Intel Xeon).", "PBE+D3 single point with band energies, 2 runs (18 atoms, 18 k-points): 14 s (bands at 57 k-points) and 22 s (bands at 51 k-points) on 16 vCPUs.", "PBE+D3 single point with band energies (18 atoms, 18 k-points, bands at 20 k-points): 25 s on 4 vCPUs (AMD EPYC).", "s-dftd3, D3 dispersion energies at several volumes (18 atoms): 1 s on 4 vCPUs (AMD EPYC).", "Together these used 30 vCPU-minutes."]}}